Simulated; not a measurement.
{"formula": "Sr3In2Sn4", "space_group": "C2/m", "property": "Mössbauer parameters", "of": {"nucleus": "119Sn"}, "method": {"name": "r²SCAN", "program": "dft", "known_error": "In our tests its isomer shifts missed 27 measured ones by 0.12 mm/s on average, and its splittings were typically a quarter off, and too large for tin(II)."}, "notes": ["The parameters are for atoms at rest. Velocities are for the γ ray of 23.87 keV. The splitting has the sign of eQVzz, for the excited level's tabulated quadrupole moment Q of −132 mb (Stone, IAEA, INDC(NDS)-0833, 2021). A site's number counts its element's sites in the structure's order.", "The isomer shift is against CaSnO₃ or SnO₂, from the density at the nucleus by a straight line that is fitted to the measured shifts of 27 sites. How well it ranks similar crystals hasn't been tested.", "Spin–orbit coupling is left out, which can move the gradients at and beside In and Sn. In our tests it moved some heavy elements' by next to nothing, and Bi's in Bi₂Se₃ by over half."], "structure": {"cell": {"a": 13.38, "b": 4.631, "c": 9.9, "beta": 111.02}, "sites": [["Sr", "2a", 0, 0, 0], ["Sr", "4i", 0.384, 0, 0.3133], ["In", "4i", 0.2979, 0, 0.6552], ["Sn", "4i", 0.0885, 0, 0.3884], ["Sn", "4i", 0.2989, 0, 0.955]], "relaxed_in": "r²SCAN", "starting_structure": "a calculated one from the Alexandria database"}, "values": {"sites": {"Sn1": {"isomer_shift_mm_per_s": 2.08, "quadrupole_splitting_mm_per_s": -0.5, "Vzz_1e21_V_per_m2": 6.04, "asymmetry": 0.12, "Vzz_axis": "at 59° to its shortest bond (to In)"}, "Sn2": {"isomer_shift_mm_per_s": 2.09, "quadrupole_splitting_mm_per_s": 1.24, "Vzz_1e21_V_per_m2": -14.8, "asymmetry": 0.2, "Vzz_axis": "at 81° to its shortest bond (to Sn)"}}, "mean_isomer_shift_mm_per_s": 2.09}, "ground_state": {"method": "r²SCAN", "program": "dft", "energy_above_hull_meV_per_atom": 37, "magnetic_order": "none"}, "notes_on_the_results": {"notes": ["By Löwdin's projections, Sn1's valence shell holds 1.34 s and 2.93 p electrons, of which the p orbital along the axis of Vzz holds 0.95 electrons, and the two across it 0.99 each on average; Sn2's valence shell holds 1.35 s and 2.85 p electrons, of which the p orbital along the axis of Vzz holds 1.12 electrons, and the two across it 0.86 each on average. These counts move charge from anions to cations, so they compare only between sites with like neighbours, and to about 0.03 electron. In our tests such counts followed large changes of a gradient, but not always those of about 10%. In a few test crystals an s electron was worth about +3.6 mm/s of shift, and a p electron −0.4."]}, "run_times": {"this_property": ["r²SCAN single point with electric field gradients, 2 runs (9 atoms): 22 s (768 k-points) and 31 s (1,512 k-points) on 16 vCPUs (AMD EPYC).", "r²SCAN single point (9 atoms, 375 k-points): 20 s on 16 vCPUs (AMD EPYC).", "Together these used 19 vCPU-minutes."]}}